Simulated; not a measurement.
{"series": "SiH2Cl* → SiHCl* + H*, on the clean faces of conductors", "what_changes": "the face", "about": "These values are gathered from the members' own records, and the series may have further members that aren't given here. A pair of members is compared in the methods that have both. The methods disagree on it if two put it in opposite orders, each by more than any stated margin, and it's otherwise too close to tell if one is within that margin. Signs are counted likewise. A percentage is null where the mean size is within the margin. Agreement between methods doesn't show that they're right.", "quantities": [{"quantity": "the reaction's energy, in eV", "methods_and_checks": ["Plane-wave PAW DFT. rev-vdW-DF2 made the structures and vibrations, from starts that learned potentials proposed, and r²SCAN+rVV10, optB88-vdW and RPBE are single points on those structures. optB88-vdW is close kin to rev-vdW-DF2, so their agreement shows little, and RPBE has no dispersion, so it binds large fragments too weakly. A star marks what is adsorbed. Each fragment is alone in its cell on a clean face, where a film that grows is crowded and rough. Energies are electronic, with no zero-point energy unless they say so. Against 9 binding energies of H, O and small molecules on Ru, Rh and Ir, derived from measurements, the mean absolute error was 0.33 eV (29% of the mean size) in rev-vdW-DF2, 0.49 (43%) in r²SCAN+rVV10, 0.33 (29%) in optB88-vdW and 0.29 (25%) in RPBE. In rev-vdW-DF2, all of them were too strong. RPBE's error is mostly that of NH₃ and two alkanes, which it binds too weakly or not at all. In rev-vdW-DF2, 7 differences between them of over 0.2 eV (0.61 on average) were 25% off, and 100% had the right sign. So rev-vdW-DF2 missed our pass mark (0.2 eV and 25%, with differences under 50% off and 85% right in sign). Trends between faces are barely tested. No measured case had a halogen, a precursor or a large ligand, or was on Mo or a compound."], "members": [{"member": "C49-TiSi₂(021)", "rev-vdW-DF2": -0.15, "r²SCAN+rVV10": -0.27, "optB88-vdW": -0.11, "RPBE": -0.19}, {"member": "C54-TiSi₂(111)", "rev-vdW-DF2": -0.24, "r²SCAN+rVV10": -0.31, "optB88-vdW": -0.18, "RPBE": -0.25}, {"member": "C54-TiSi₂(131)", "rev-vdW-DF2": -0.27, "r²SCAN+rVV10": -0.26, "optB88-vdW": -0.25, "RPBE": -0.1}, {"member": "CoSi(100)", "rev-vdW-DF2": 0.26, "r²SCAN+rVV10": 0.28, "optB88-vdW": 0.25, "RPBE": 0.22}, {"member": "CoSi₂(110)", "rev-vdW-DF2": 0.05, "r²SCAN+rVV10": 0.01, "optB88-vdW": 0.07, "RPBE": 0.03}, {"member": "CoSi₂(111)", "rev-vdW-DF2": -0.31, "r²SCAN+rVV10": -0.51, "optB88-vdW": -0.22, "RPBE": -0.35}, {"member": "CsCl-type RuSi(110)", "rev-vdW-DF2": 0.22, "r²SCAN+rVV10": 0.29, "optB88-vdW": 0.22, "RPBE": 0.25}, {"member": "Cu(111)", "rev-vdW-DF2": 0.07, "r²SCAN+rVV10": 0.06, "optB88-vdW": 0.1, "RPBE": 0.02}, {"member": "HfSi(210)", "rev-vdW-DF2": 0.04, "r²SCAN+rVV10": 0.04, "optB88-vdW": 0.07, "RPBE": 0.07}, {"member": "Ir(111)", "rev-vdW-DF2": -0.94, "r²SCAN+rVV10": -1.09, "optB88-vdW": -0.84, "RPBE": -0.87}, {"member": "IrSi(011)", "rev-vdW-DF2": -0.24, "r²SCAN+rVV10": -0.36, "optB88-vdW": -0.22, "RPBE": -0.24}, {"member": "MnP-type RhSi(011)", "rev-vdW-DF2": -0.07, "r²SCAN+rVV10": -0.1, "optB88-vdW": -0.13, "RPBE": -0.14}, {"member": "Mo(110)", "rev-vdW-DF2": -0.42, "r²SCAN+rVV10": -0.46, "optB88-vdW": -0.42, "RPBE": -0.41}, {"member": "Mo(321)", "r²SCAN+rVV10": -0.43, "optB88-vdW": -0.41, "RPBE": -0.44}, {"member": "Mo₃Si(110)", "rev-vdW-DF2": 0.09, "r²SCAN+rVV10": 0.01, "optB88-vdW": 0.2, "RPBE": 0.14}, {"member": "Mo₅Si₃(110)", "rev-vdW-DF2": -0.06, "r²SCAN+rVV10": -0.06, "optB88-vdW": -0.06, "RPBE": -0.05}, {"member": "NbSi₂(10-12)", "rev-vdW-DF2": -0.38, "r²SCAN+rVV10": -0.41, "optB88-vdW": -0.38, "RPBE": -0.46}, {"member": "Ni(111)", "rev-vdW-DF2": -0.12, "r²SCAN+rVV10": -0.04, "optB88-vdW": -0.18, "RPBE": 0.0}, {"member": "NiSi(010)", "rev-vdW-DF2": -0.67, "r²SCAN+rVV10": -0.91, "optB88-vdW": -0.63, "RPBE": -0.68}, {"member": "NiSi(111)", "rev-vdW-DF2": -0.5, "r²SCAN+rVV10": -0.61, "optB88-vdW": -0.44, "RPBE": -0.53}, {"member": "NiSi₂(111)", "rev-vdW-DF2": 0.07, "r²SCAN+rVV10": 0.06, "optB88-vdW": 0.09, "RPBE": 0.06}, {"member": "PtSi(011)", "rev-vdW-DF2": -0.33, "r²SCAN+rVV10": -0.35, "optB88-vdW": -0.27, "RPBE": -0.17}, {"member": "Rh(211)", "rev-vdW-DF2": -0.46, "r²SCAN+rVV10": -0.62, "optB88-vdW": -0.34, "RPBE": -0.32}, {"member": "Ru(0001)", "rev-vdW-DF2": -0.21, "r²SCAN+rVV10": -0.18, "optB88-vdW": -0.2, "RPBE": -0.18}, {"member": "ScSi(010)", "note": "SiHCl* has a pose 0.74 eV lower in rev-vdW-DF2 that counts as broken, though its Si–Cl distance is only 2.94 Å, so its energy depends on where a bond is taken to end.", "rev-vdW-DF2": 0.17, "r²SCAN+rVV10": 0.07, "optB88-vdW": 0.21, "RPBE": -0.1}, {"member": "TaSi₂(10-12)", "rev-vdW-DF2": -0.26, "r²SCAN+rVV10": -0.31, "optB88-vdW": -0.26, "RPBE": -0.24}, {"member": "TiSi(210)", "rev-vdW-DF2": 0.09, "r²SCAN+rVV10": 0.1, "optB88-vdW": 0.12, "RPBE": 0.13}, {"member": "Ti₅Si₃(0001)", "note": "SiH2Cl* has no spin in r²SCAN+rVV10, which would make the slab a stronger magnet. Its energy includes rev-vdW-DF2's change with spin less the clean slab's, of -0.01 eV. SiH2Cl* had the program's warning on its electronic state: unconfirmed state. H* has no spin in r²SCAN+rVV10, which would make the slab a stronger magnet. Its energy includes rev-vdW-DF2's change with spin less the clean slab's, of -0.03 eV. H* had the program's warning on its electronic state: changed order, unconfirmed state. SiHCl* has no spin in r²SCAN+rVV10, which would make the slab a stronger magnet. Its energy includes rev-vdW-DF2's change with spin less the clean slab's, of -0.01 eV. SiHCl* had the program's warning on its electronic state: unconfirmed state.", "rev-vdW-DF2": -0.84, "r²SCAN+rVV10": -0.84, "optB88-vdW": -0.83, "RPBE": -0.76}, {"member": "W(110)", "r²SCAN+rVV10": -0.49, "optB88-vdW": -0.38, "RPBE": -0.42}, {"member": "ZrSi₂(021)", "rev-vdW-DF2": -0.28, "r²SCAN+rVV10": -0.39, "optB88-vdW": -0.22, "RPBE": -0.3}, {"member": "hexagonal MoSi₂(10-11)", "note": "SiH2Cl* has a pose 0.18 eV lower in rev-vdW-DF2 that counts as broken, though its Si–H distance is only 2.19 Å, so its energy depends on where a bond is taken to end.", "rev-vdW-DF2": -0.55, "r²SCAN+rVV10": -0.7, "optB88-vdW": -0.68, "RPBE": -0.58}, {"member": "tetragonal MoSi₂(110)", "rev-vdW-DF2": -0.11, "r²SCAN+rVV10": -0.18, "optB88-vdW": -0.06, "RPBE": -0.09}, {"member": "tetragonal MoSi₂(112)", "rev-vdW-DF2": -0.34, "r²SCAN+rVV10": -0.44, "optB88-vdW": -0.26, "RPBE": -0.21}, {"member": "tetragonal WSi₂(112)", "rev-vdW-DF2": -0.41, "r²SCAN+rVV10": -0.52, "optB88-vdW": -0.33, "RPBE": -0.25}, {"member": "δ-Ni₂Si(100)", "rev-vdW-DF2": 0.29, "r²SCAN+rVV10": 0.35, "optB88-vdW": 0.3, "RPBE": 0.25}]}, {"quantity": "the barrier, as the rise from the reactants to the highest of them, the top and the products, in eV", "methods_and_checks": ["Plane-wave PAW DFT. rev-vdW-DF2 made the structures and vibrations, from starts that learned potentials proposed, and r²SCAN+rVV10, optB88-vdW and RPBE are single points on those structures. optB88-vdW is close kin to rev-vdW-DF2, so their agreement shows little, and RPBE has no dispersion, so it binds large fragments too weakly. A star marks what is adsorbed. Each fragment is alone in its cell on a clean face, where a film that grows is crowded and rough. Energies are electronic, with no zero-point energy unless they say so. Against 15 barriers of small molecules on Ru, Rh, Ir and NiAl, derived from measurements (three are those of functionals that match molecular beams, one of them RPBE), the mean absolute error was 0.41 eV (46% of the mean size) in rev-vdW-DF2, 0.50 (55%) in r²SCAN+rVV10, 0.35 (39%) in optB88-vdW and 0.16 (18%) in RPBE. On average rev-vdW-DF2 put the 7 from the gas 0.56 eV (77%) too low, the 5 splittings on the surface 0.29 eV (31%) too low and the 3 recombinations 0.28 eV (22%) too high. In rev-vdW-DF2, 29 differences between them of over 0.2 eV (0.87 on average) were 58% off, and 86% had the right sign. So rev-vdW-DF2 missed our pass mark (0.2 eV and 25%, with differences under 50% off and 85% right in sign). RPBE met it. Trends between faces are barely tested. No measured case had a halogen, a precursor or a large ligand, or was on Mo or a silicide."], "members": [{"member": "C49-TiSi₂(021)", "rev-vdW-DF2": 0.53, "r²SCAN+rVV10": 0.63, "optB88-vdW": 0.55, "RPBE": 0.59}, {"member": "C54-TiSi₂(111)", "rev-vdW-DF2": 0.21, "r²SCAN+rVV10": 0.21, "optB88-vdW": 0.25, "RPBE": 0.13}, {"member": "C54-TiSi₂(131)", "rev-vdW-DF2": 0.35, "r²SCAN+rVV10": 0.39, "optB88-vdW": 0.38, "RPBE": 0.35}, {"member": "CoSi(100)", "rev-vdW-DF2": 0.26, "r²SCAN+rVV10": 0.28, "optB88-vdW": 0.25, "RPBE": 0.22}, {"member": "CoSi₂(110)", "rev-vdW-DF2": 0.11, "r²SCAN+rVV10": 0.17, "optB88-vdW": 0.11, "RPBE": 0.05}, {"member": "CoSi₂(111)", "rev-vdW-DF2": 0.2, "r²SCAN+rVV10": 0.07, "optB88-vdW": 0.26, "RPBE": 0.18}, {"member": "CsCl-type RuSi(110)", "rev-vdW-DF2": 0.52, "r²SCAN+rVV10": 0.63, "optB88-vdW": 0.55, "RPBE": 0.58}, {"member": "Cu(111)", "rev-vdW-DF2": 0.3, "r²SCAN+rVV10": 0.33, "optB88-vdW": 0.34, "RPBE": 0.26}, {"member": "HfSi(210)", "rev-vdW-DF2": 0.31, "r²SCAN+rVV10": 0.3, "optB88-vdW": 0.37, "RPBE": 0.32}, {"member": "Ir(111)", "note": "The saddle's mode hardly changes the reacting Si–H distance, so it's mainly another motion, such as a turn, a slide or an approach to the slab.", "rev-vdW-DF2": 0.07, "r²SCAN+rVV10": 0.06, "optB88-vdW": 0.1, "RPBE": 0.09}, {"member": "IrSi(011)", "rev-vdW-DF2": 0.25, "r²SCAN+rVV10": 0.27, "optB88-vdW": 0.24, "RPBE": 0.22}, {"member": "MnP-type RhSi(011)", "r²SCAN+rVV10": 0.44, "optB88-vdW": 0.41, "RPBE": 0.37}, {"member": "Mo(110)", "rev-vdW-DF2": 0.12, "r²SCAN+rVV10": 0.12, "optB88-vdW": 0.13, "RPBE": 0.13}, {"member": "Mo(111)", "note": "On the lowest proposed path DFT couldn't converge this step's saddle, so the barrier is only an estimate, which may be too high or too low. Further bonds part past its top.", "rev-vdW-DF2": 0.22, "r²SCAN+rVV10": 0.25, "optB88-vdW": 0.23, "RPBE": 0.22}, {"member": "Mo(321)", "rev-vdW-DF2": 0.11, "r²SCAN+rVV10": 0.12, "optB88-vdW": 0.12, "RPBE": 0.09}, {"member": "Mo₃Si(110)", "rev-vdW-DF2": 0.12, "r²SCAN+rVV10": 0.02, "optB88-vdW": 0.22, "RPBE": 0.14}, {"member": "Mo₅Si₃(110)", "rev-vdW-DF2": 0.76, "r²SCAN+rVV10": 0.8, "optB88-vdW": 0.76, "RPBE": 0.77}, {"member": "NbSi₂(10-12)", "rev-vdW-DF2": 0.13, "r²SCAN+rVV10": 0.16, "optB88-vdW": 0.16, "RPBE": 0.05}, {"member": "Ni(111)", "rev-vdW-DF2": 0.16, "r²SCAN+rVV10": 0.15, "optB88-vdW": 0.11, "RPBE": 0.26}, {"member": "NiSi(010)", "rev-vdW-DF2": 0.26, "r²SCAN+rVV10": 0.26, "optB88-vdW": 0.29, "RPBE": 0.31}, {"member": "NiSi(111)", "rev-vdW-DF2": 0.47, "r²SCAN+rVV10": 0.36, "optB88-vdW": 0.6, "RPBE": 0.51}, {"member": "NiSi₂(111)", "rev-vdW-DF2": 0.72, "r²SCAN+rVV10": 0.78, "optB88-vdW": 0.8, "RPBE": 0.77}, {"member": "PtSi(011)", "rev-vdW-DF2": 0.5, "r²SCAN+rVV10": 0.54, "optB88-vdW": 0.58, "RPBE": 0.69}, {"member": "Rh(211)", "rev-vdW-DF2": 0.0, "r²SCAN+rVV10": 0.01, "optB88-vdW": 0.0, "RPBE": 0.01}, {"member": "Ru(0001)", "rev-vdW-DF2": 0.2, "r²SCAN+rVV10": 0.26, "optB88-vdW": 0.15, "RPBE": 0.39}, {"member": "ScSi(010)", "note": "On the lowest proposed path DFT found no saddle, and its start relaxed straight to the products. SiHCl* has a pose 0.74 eV lower in rev-vdW-DF2 that counts as broken, though its Si–Cl distance is only 2.94 Å, so its energy depends on where a bond is taken to end. ", "rev-vdW-DF2": 0.47, "r²SCAN+rVV10": 0.48, "optB88-vdW": 0.56, "RPBE": 0.64}, {"member": "TaSi₂(10-12)", "note": "Further bonds part past its top.", "rev-vdW-DF2": 0.05, "r²SCAN+rVV10": 0.04, "optB88-vdW": 0.06, "RPBE": 0.05}, {"member": "TiSi(210)", "rev-vdW-DF2": 0.33, "r²SCAN+rVV10": 0.31, "optB88-vdW": 0.38, "RPBE": 0.32}, {"member": "Ti₅Si₃(0001)", "note": "SiH2Cl* has no spin in r²SCAN+rVV10, which would make the slab a stronger magnet. Its energy includes rev-vdW-DF2's change with spin less the clean slab's, of -0.01 eV. SiH2Cl* had the program's warning on its electronic state: unconfirmed state. H* has no spin in r²SCAN+rVV10, which would make the slab a stronger magnet. Its energy includes rev-vdW-DF2's change with spin less the clean slab's, of -0.03 eV. H* had the program's warning on its electronic state: changed order, unconfirmed state. SiHCl* has no spin in r²SCAN+rVV10, which would make the slab a stronger magnet. Its energy includes rev-vdW-DF2's change with spin less the clean slab's, of -0.01 eV. SiHCl* had the program's warning on its electronic state: unconfirmed state. The top has no spin in r²SCAN+rVV10, which would make the slab a stronger magnet. Its energy includes rev-vdW-DF2's change with spin less the clean slab's, of -0.01 eV. The top had the program's warning on its electronic state: unconfirmed state.", "rev-vdW-DF2": 0.37, "r²SCAN+rVV10": 0.53, "optB88-vdW": 0.37, "RPBE": 0.51}, {"member": "W(110)", "rev-vdW-DF2": 0.03, "r²SCAN+rVV10": 0.03, "optB88-vdW": 0.04, "RPBE": 0.03}, {"member": "ZrSi₂(021)", "rev-vdW-DF2": 0.45, "r²SCAN+rVV10": 0.49, "optB88-vdW": 0.54, "RPBE": 0.64}, {"member": "hexagonal MoSi₂(10-11)", "note": "On the lowest proposed path DFT found no saddle, and its start relaxed straight to the products. SiH2Cl* has a pose 0.18 eV lower in rev-vdW-DF2 that counts as broken, though its Si–H distance is only 2.19 Å, so its energy depends on where a bond is taken to end.", "rev-vdW-DF2": 0.02, "r²SCAN+rVV10": 0.0, "optB88-vdW": 0.0, "RPBE": 0.0}, {"member": "tetragonal MoSi₂(110)", "rev-vdW-DF2": 0.24, "r²SCAN+rVV10": 0.23, "optB88-vdW": 0.27, "RPBE": 0.32}, {"member": "tetragonal MoSi₂(112)", "note": "On the lowest proposed path DFT found no saddle, and its start relaxed straight to the products. ", "r²SCAN+rVV10": 0.35, "optB88-vdW": 0.5, "RPBE": 0.6}, {"member": "tetragonal WSi₂(112)", "rev-vdW-DF2": 0.5, "r²SCAN+rVV10": 0.57, "optB88-vdW": 0.57, "RPBE": 0.59}, {"member": "δ-Ni₂Si(100)", "rev-vdW-DF2": 0.3, "r²SCAN+rVV10": 0.35, "optB88-vdW": 0.33, "RPBE": 0.28}]}]}